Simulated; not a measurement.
{"formula": "Bi4VTe7", "space_group": "P-3m1", "property": "magnetic ordering temperature, exchange couplings and magnons", "method": {"name": "r²SCAN+rVV10 fit to collinear orders' energies, with a classical Monte Carlo", "program": "The DFT code and UppASD 6.0.2", "known_error": "On insulators in our tests, it came within a quarter of the measured ordering temperature for 8 of 17, and was mostly too high."}, "notes": ["These values belong to the calculated collinear order, which may well not be the real one, and another order would have others.", "The couplings are from the energies of collinear orders, with the relaxed crystal held. 14 runs were made, in cells of up to 48 atoms. The k-meshes have 45 to 100 points.", "The Curie–Weiss temperature is much rougher than an ordering temperature, and can have the wrong sign where couplings compete.", "A coupling's neighbours are the number of such pairs that an atom of its first site has, on average.", "With the same couplings, quantum spins S would have mean-field and Curie–Weiss temperatures (S + 1)/S times as large as these classical ones.", "The values leave out spin–orbit coupling.", "The remaining notes are on the crystal's structure and ground state.", "Without spin–orbit coupling, the gap in r²SCAN+rVV10 of a compound of Pb, Bi or Po can be far wider than the real one, as it is in PbTe and Bi₂Te₃.", "With spin–orbit coupling a gap in r²SCAN+rVV10 is usually too narrow, so it needn't be nearer the real one than the gap without.", "r²SCAN+rVV10 can choose the wrong magnetic order, or give one to a crystal that really has none."], "caution": "Some of these results are doubtful; see the notes after them.", "values": {"curie_temperature_K": 75, "mean_field_temperature_K": 176, "curie_weiss_temperature_K": 176, "model_keeps_the_order": true, "magnon_bandwidth_meV": 47, "mean_spins_with_what_they_induce_μB": {"V": 3.0}, "chief_couplings": [{"pair": "V–V", "distance_Å": 4.34, "neighbours": 6, "J_meV": 8.2}, {"pair": "V–V", "distance_Å": 7.51, "neighbours": 6, "J_meV": -0.32}, {"pair": "V–V", "distance_Å": 8.67, "neighbours": 6, "J_meV": -0.28}]}, "structure": {"cell": {"a": 4.337, "c": 24.311}, "sites": [["Bi", "2d", "1/3", "2/3", 0.1478], ["Bi", "2d", "1/3", "2/3", 0.4151], ["V", "1a", 0, 0, 0], ["Te", "1b", 0, 0, 0.5], ["Te", "2c", 0, 0, 0.2185], ["Te", "2d", "1/3", "2/3", 0.6564], ["Te", "2d", "1/3", "2/3", 0.9401]], "relaxed_in": "r²SCAN+rVV10", "starting_structure": "a calculated one from the Open Quantum Materials Database"}, "ground_state": {"method": "r²SCAN+rVV10", "program": "dft", "energy_above_hull_meV_per_atom": 23, "magnetic_order": "ferromagnetic", "kind_of_order_is_decided_in_this_method": false}, "notes_on_the_results": {"notes": ["They are fitted to E = −Σ J e·e over pairs of unit vectors, so a positive J favours parallel spins. There are 4 couplings, out to 24.3 Å, which take in those of longer bonds. Of the couplings, 1 is too small to tell from none, and taken as none. The fit misses the energies by 0.03 meV per spin, where those energies span 32 meV per spin.", "All of one atom's couplings add up to: V +45.5 meV.", "In the model this order is stable against every small turn, so no spiral, canting or other order lies lower.", "In one direction its order has next to no stiffness, since its layers or chains are hardly coupled or since couplings cancel, and a lone layer or chain of such spins never quite orders. So the Monte Carlo's figure is only an estimate: the temperature at which the order spreads across the finite sample that was simulated, or across one of its layers. Whether and where the real crystal orders would depend on its anisotropy and on quantum fluctuations, which are left out.", "The magnons are from linear spin-wave theory without anisotropy, and some spins twist almost freely, at least in one direction, so no stiffness is given for the long waves.", "The remaining notes are on the crystal's structure and ground state.", "The magnetic order is undecided, since the lowest states are too close to rank with confidence."]}, "run_times": {"this_property": ["r²SCAN+rVV10 single point, 8 runs (spin-polarised): from 40 s (36 atoms, 48 k-points) to 4.7 min (48 atoms, 45 k-points) on 16 vCPUs (Intel Xeon), summing to 14 min.", "r²SCAN+rVV10 single point, 6 runs (spin-polarised): from 98 s (24 atoms, 100 k-points) to 3.2 min (24 atoms, 80 k-points) on 4 vCPUs (Intel Xeon), summing to 14 min.", "UppASD, classical Heisenberg Monte Carlo temperature scan with the model's ground state and spin waves (1 spin and 9 couplings per cell, supercells of some thousands of spins): 22 s on 16 vCPUs (Intel Xeon).", "Together these used 4.7 vCPU-hours."]}}